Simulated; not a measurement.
{"film": "amorphous Ga–Zn oxide (Ga:Zn = 1:2)", "defect": "an oxygen vacancy", "method": "Plane-wave PAW DFT in VASP 6.6.1, with the potentials In_d, Ga_d_GW, Zn, O and H, at 450 eV, in a periodic amorphous cell of about 72 metal atoms, made self-consistent at the one k-point (¼, ¼, ¼). Each run begins with a rough one in PBEsol, which in a charged cell gives a BRMIX warning, as it starts from neutral atoms. Every run is a single point at a structure that r²SCAN relaxed in our DFT code, in a cell that a learned potential had quenched. A defect's structure is a minimum from a search about one site. It needn't be the lowest there, nor its charge the stable one. The cell has one defect for about 100 O, and a uniform background cancels any charge. Its O are matched to the perfect film's by the least movement, which also names any vacant site, and a distance from the defect is from the nearest of that site and its H. r²SCAN and LAK are meta-GGAs, and HSE06 is a screened hybrid. A quadrupole coupling, as NMR sees it, is C_Q = eQV_zz/h, where V_zz is the largest principal value in size of the electric field gradient at the nucleus, with the atoms at rest and no spin. η is that tensor's asymmetry, from 0 to 1, and near 1 the sign of C_Q means little. Q is 2.85783 for ²H, −25.58 for ¹⁷O, 772 for ¹¹⁵In, 107 for ⁷¹Ga and 122 for ⁶⁷Zn, in mb (Pyykkö, Mol. Phys. 116, 1328, 2018), the last good to 8%. The cores are frozen, so their polarisation is left out. The atoms described are any H, any hydroxyl's O, the nearest metal to any H on metal and, where electrons are trapped, the nearby metal or pair of metals whose spheres gain most s electrons in r²SCAN. Beside an H, those must also match the metals that hold the electrons in our DFT code. If that leaves no O or no metal, the most changed one is added, which is that within 4 Å whose 1s level the defect moves most, up or down. In, Ga and Zn count as bonded to O within 2.65, 2.35 and 2.5 Å, and to H within 2.45, 2.2 and 2.25, and H to O within 1.3.", "film's_making": "The film is modelled by 7 cubic, periodic and stoichiometric cells of 156 atoms, with no surface and no hydrogen of their own. A learned potential cooled each from a melt, at 30 K/ps from 1,900 to 700 K, at no pressure. Most compositions were cooled more slowly, but those like this one then tend to crystallise. 1 more of this film's cells was dropped for beginning to crystallise. r²SCAN relaxed the cells to zero pressure, though a cube keeps a shear stress of about 1 GPa, and aged them: it put a vacancy (neutral, and +2) or a proton at each O, or a hydride beside each metal atom, relaxed, undid that and relaxed again, and kept any form that was over 0.04 eV lower with no O–O or metal–metal bond. A wider search can still find lower ones. A sputtered or ALD film isn't made so, and its structure may differ.", "known_errors": "Against PySCF's r²SCAN with all electrons in 11 small molecules, the gradients at In, Ga and Zn were on average 10 to 12% too small with the usual potentials, and 2 to 4% with semicore ones, which free the next s and p shells. With either they were about 4% too small at O, and 3% too large at H. In four cells of amorphous InGaZnO₄, semicore potentials raised In's by 10%, Ga's by 9% and Zn's by 4%. No value here is corrected for that. In five defects' cells with the usual potentials, a cutoff of 600 eV or four k-points moved an element's in r²SCAN by under 1% on average. No larger cell was tried, and no second code has repeated a film.", "lab_check": "Against seven measured couplings of Zn, Ga and O in crystalline oxides and hydroxides, r²SCAN's median miss was 20%, which misses our bar of 15%, LAK's 20% and HSE06's 18%. r²SCAN's were 20 to 26% too small at three Ga, 43% at the one Zn, and up to 17% too large at three O. With semicore potentials, which we tried afterwards, its median miss was 18%. We found none at In or H, or in a film.", "series": "Quadrupole couplings: oxygen vacancies in amorphous Ga–Zn oxide (Ga:Zn = 1:2)", "cell": {"name": "cell 2, site 108", "atoms_with_no_defect": "Ga24 Zn48 O84", "side_Å": 12.45, "film's_density_g/cm³": 5.14}, "charge": "0", "metals_about_the_vacant_site_in_the_perfect_film": "Ga2Zn2", "atoms_within_4_Å_of_the_defect_or_described_below,_by_their_numbers_in_this_cell,_xyz_in_Å": "the vacant site: 0.00 0.00 0.00; Ga 22: 0.21 -0.08 1.62; Ga 17: 1.09 1.32 -0.15; O 97: -1.26 -1.39 1.78; Zn 33: -2.43 -0.89 -0.02; O 88: -2.41 1.04 0.10; Zn 52: 0.44 -2.47 -1.19; O 118: 2.82 0.54 -0.34; O 90: 1.75 -0.69 2.38; O 132: -0.47 1.46 2.62; O 146: 1.08 2.30 -1.71; O 131: 0.96 -2.85 0.61; O 145: -1.49 -2.41 -1.33; O 106: 1.47 -1.39 -2.40; Zn 34: -1.86 2.38 1.36; O 112: 1.48 2.85 1.05; O 135: -1.54 1.17 -2.95; Ga 6: 3.05 -0.64 -1.68; Ga 11: -0.60 -3.19 1.47; Zn 68: -2.75 1.86 -1.62; Zn 48: 3.40 0.11 1.48; Ga 19: -0.05 2.21 -3.15", "about_this_form": ["The film doesn't go back once this defect is undone, so its changes include a lasting rearrangement."], "nuclei": [{"nucleus": "¹⁷O of atom 97", "is": "the most changed O within 4 Å", "neighbours_(and_how_many_O_each_metal_has)": "Ga at 1.95 Å (4 O), Ga at 1.95 Å (4 O), Ga at 1.97 Å (3 O), Zn at 2.20 Å (4 O)", "from_the_defect_Å": 2.59, "in_the_perfect_film": "Ga at 1.84 Å (4 O), Ga at 1.89 Å (4 O), Ga at 1.90 Å (4 O)", "moved_from_there_Å": 0.33, "in_the_perfect_film_in_r²SCAN": {"C_Q_MHz": 4.72, "η": 0.32}, "C_Q_MHz": {"r²SCAN": 2.65, "LAK": 2.5, "HSE06": 2.72}, "η": {"r²SCAN": 0.23, "LAK": 0.23, "HSE06": 0.23}}, {"nucleus": "⁷¹Ga of atom 17", "is": "a metal with a share of the trapped electrons", "neighbours": "O at 1.85, 1.91 and 1.99 Å; nearest metal Ga at 2.42 Å", "from_the_defect_Å": 1.72, "in_the_perfect_film": "O at 1.81, 1.84, 1.87 and 1.89 Å; nearest metal Ga at 3.00 Å", "moved_from_there_Å": 0.26, "s_electrons_gained_in_r²SCAN": 0.12, "in_the_perfect_film_in_r²SCAN": {"C_Q_MHz": -7.8, "η": 0.61}, "C_Q_MHz": {"r²SCAN": -29.1, "LAK": -30.5, "HSE06": -30.8}, "η": {"r²SCAN": 0.47, "LAK": 0.44, "HSE06": 0.45}}, {"nucleus": "⁷¹Ga of atom 22", "is": "a metal with a share of the trapped electrons", "neighbours": "O at 1.82, 1.96 and 1.97 Å; nearest metal Ga at 2.42 Å", "from_the_defect_Å": 1.64, "in_the_perfect_film": "O at 1.79, 1.84, 1.89 and 1.93 Å; nearest metal Ga at 3.00 Å", "moved_from_there_Å": 0.38, "s_electrons_gained_in_r²SCAN": 0.08, "in_the_perfect_film_in_r²SCAN": {"C_Q_MHz": -20.6, "η": 0.8}, "C_Q_MHz": {"r²SCAN": -19.7, "LAK": -20.3, "HSE06": -21.0}, "η": {"r²SCAN": 0.95, "LAK": 0.97, "HSE06": 0.93}}], "other_atoms_within_4_Å": {"columns": "the atom (and its neighbours), its distance from the defect in Å, C_Q in MHz in the perfect film in r²SCAN, the same here in r²SCAN, LAK and HSE06, and η here in r²SCAN", "rows": ["Zn 33 (4 O) 2.59 -15.3 27.6 28.1 28.3 0.81", "O 88 (Zn3, was GaZn2) 2.63 4.58 5.24 4.89 5.38 0.68", "Zn 52 (4 O) 2.78 24.8 32.9 33.5 33.3 0.17", "O 118 (Ga2Zn) 2.89 5.01 4.49 4.17 4.70 0.87", "O 90 (GaZn2) 3.03 4.95 4.57 4.28 4.72 0.63", "O 132 (Ga2Zn2) 3.04 -2.60 -2.64 -2.55 -2.72 0.63", "O 146 (Ga2Zn) 3.06 5.39 5.40 5.07 5.58 0.39", "O 131 (GaZn3) 3.07 2.23 2.58 2.49 2.64 0.71", "O 145 (GaZn3, was GaZn2) 3.13 5.04 -1.80 -1.87 -1.83 0.47", "O 106 (GaZn3) 3.14 2.08 3.09 2.84 3.22 0.38", "Zn 34 (4 O) 3.31 26.7 23.8 24.2 24.3 0.80", "O 112 (Ga2Zn2) 3.38 -3.34 -2.53 -2.48 -2.63 0.85", "O 135 (GaZn2) 3.53 3.92 3.93 3.63 4.10 0.05", "Ga 6 (4 O) 3.54 19.3 -23.5 -23.6 -24.7 0.65", "Ga 11 (4 O) 3.57 -10.9 18.1 18.2 19.1 0.41", "Zn 68 (4 O) 3.70 -22.1 22.6 22.8 22.9 0.46", "Zn 48 (4 O) 3.71 16.8 19.5 19.9 19.7 0.65", "Ga 19 (4 O) 3.84 7.6 -7.4 -7.3 -7.7 0.66"]}, "run_times": ["r²SCAN ground state, with core levels and field gradients, in VASP, 2 runs (155 to 156 atoms): 422 to 499 s each on 16 vCPUs (Intel Xeon).", "LAK ground state, with core levels and field gradients, in VASP (155 atoms): 387 s on 16 vCPUs (AMD EPYC).", "HSE06 ground state, with core levels and field gradients, in VASP (155 atoms): 3,057 s on 16 vCPUs (AMD EPYC)."]}